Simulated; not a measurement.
{"material": "amorphous Al₄₀Hf₃₀Si₃₀ oxide", "nominal_atomic_percent": {"Al": 14.29, "Hf": 10.71, "O": 64.29, "Si": 10.71}, "how_its_cells_were_made": "The learned potential PET-MAD-S 1.6 cooled 6 melts of about 98 atoms (starting temperature 4100 to 4500 K) at 90 to 99 K/ps, with its pressure corrected to DFT's, to 45% of their starting temperature, and then to 300 K in a few ps. VASP, in r²SCAN+rVV10 without spin, then relaxed each glass's atoms and volume at 0 K. Springs kept the hot anions from pairing. So fast a quench leaves more disorder than a real glass has, and the composition may really crystallise or unmix.", "cell": "Number 1 of 6. One cell's values scatter about the glass's.", "atoms_in_the_cell": {"Al": 14, "Hf": 11, "O": 65, "Si": 11}, "structure": {"method": "A learned potential's quench, last relaxed in r²SCAN+rVV10 by our DFT code.", "cubic_cell_side_angstrom": 10.668, "positions_angstrom": {"Al": [[0.11, 10.37, 0.16], [5.35, 9.5, 2.13], [8.31, 2.15, 6.08], [9.01, 9.67, 3.03], [9.29, 8.97, 9.04], [0.68, 0.65, 7.81], [9.1, 4.41, 1.01], [7.11, 2.34, 10.02], [2.58, 2.35, 9.47], [2.46, 9.78, 5.85], [3.36, 10.28, 10.54], [4.05, 0.44, 7.54], [3.72, 7.72, 8.53], [6.65, 6.62, 8.82]], "Hf": [[4.83, 4.46, 0.39], [0.49, 3.45, 6.78], [5.48, 1.25, 4.72], [6.1, 9.76, 9.88], [0.02, 0.6, 4.74], [1.27, 5.76, 1.73], [5.11, 8.51, 6.21], [4.27, 6.47, 2.99], [8.17, 7.57, 0.9], [1.9, 9.22, 2.62], [10.47, 7.86, 6.45]], "O": [[6.73, 3.0, 5.85], [10.14, 1.28, 6.62], [4.83, 10.56, 0.78], [10.58, 1.33, 0.68], [3.86, 2.27, 4.02], [7.57, 8.16, 9.41], [4.24, 10.31, 5.74], [3.49, 0.85, 9.26], [5.42, 9.99, 7.96], [5.65, 10.27, 3.63], [2.33, 5.94, 3.75], [2.28, 0.37, 7.11], [9.55, 9.06, 0.18], [3.9, 8.4, 2.36], [10.36, 4.88, 8.53], [6.48, 8.67, 1.02], [8.62, 3.04, 1.96], [6.58, 2.93, 8.46], [1.3, 2.28, 2.8], [6.19, 6.96, 3.34], [6.97, 8.62, 5.74], [0.61, 9.64, 6.01], [5.5, 4.81, 2.49], [9.04, 9.88, 4.81], [8.71, 8.07, 2.62], [0.26, 3.96, 0.96], [3.13, 8.54, 7.09], [2.24, 8.46, 4.54], [3.29, 5.47, 1.45], [2.35, 2.45, 0.51], [7.3, 0.6, 9.9], [1.33, 2.31, 5.26], [7.35, 0.6, 6.16], [2.12, 0.26, 4.18], [1.03, 7.67, 2.04], [1.1, 2.25, 8.51], [10.22, 5.44, 2.87], [9.0, 3.24, 7.36], [1.83, 10.07, 0.7], [0.0, 10.26, 9.03], [3.65, 3.76, 9.31], [1.38, 6.69, 6.23], [8.92, 9.24, 7.3], [8.27, 0.4, 2.35], [1.28, 6.23, 10.41], [8.5, 3.62, 10.03], [3.14, 6.14, 8.56], [3.95, 8.79, 9.86], [7.92, 5.06, 4.13], [4.12, 6.9, 5.14], [4.7, 1.93, 6.82], [10.33, 7.49, 8.55], [9.53, 6.95, 5.06], [4.91, 4.55, 7.17], [7.84, 5.57, 8.15], [7.78, 5.62, 1.59], [10.25, 4.49, 5.38], [2.28, 4.2, 7.04], [5.84, 5.86, 10.18], [9.07, 1.92, 4.38], [5.9, 2.9, 0.44], [9.43, 6.06, 10.64], [0.06, 10.11, 2.97], [6.62, 2.14, 3.43], [5.4, 7.38, 7.87]], "Si": [[6.91, 5.55, 2.97], [9.51, 5.48, 4.33], [8.12, 1.9, 2.93], [2.33, 1.92, 4.03], [2.45, 6.91, 5.06], [3.49, 4.73, 7.96], [8.73, 4.31, 8.54], [8.0, 9.79, 6.05], [10.64, 6.18, 9.53], [0.9, 2.47, 1.21], [5.74, 3.14, 7.13]]}}, "density": {"method": "The volume that VASP's r²SCAN+rVV10 gave after the learned potential's quench.", "known_error": "It was 4% from the measured density (root mean square) in 45 oxide glasses and dense films.", "g_per_cm3": 5.05}, "thermal_conductivity": {"method": "Calculated by the harmonic theory of Allen and Feldman, in r²SCAN+rVV10 without spin, by our plane-wave PAW DFT code. That relaxed the cell's atoms again at its volume, to 0.003 eV/Å, and found its force constants by perturbation theory, at 500 eV and Γ. They were interpolated to 4×4×4 wavevectors, with the long-ranged forces of the Born charges. A mode's diffusivity sums its couplings to the others by the heat flux, and we gave that sum's delta function a Gaussian's standard deviation of 1.4 meV, which is four spacings of the lower half of the modes. The modes have Bose–Einstein statistics, and the structure is frozen at every temperature. Anharmonicity, the long free paths of sound waves, any electrons' heat and a film's interfaces are left out.", "known_error": "It usually reads low, and it failed its check on films. For about 55 bulk oxide glasses at room temperature, it gave a median 0.8 of the measured value, and 0.65 to 1.1 for eight in ten. About a quarter of those were measured as diffusivities, which we multiplied by our own heat capacities. For 19 oxide and nitride films the median was 0.8 too, but that range was 0.5 to 1.6, and it predicted the changes between one laboratory's films no better than assuming none. In–Zn and In–Ga–Zn oxides read 0.45 to 0.75, and no oxide of Hf or Zr could be checked. Other temperatures are nearly unchecked, and the cold values can be much lower still, as Si₃N₄'s was at 100 K.", "at_300_k_w_per_m_k": 0.786, "along_x_y_and_z_at_300_k_w_per_m_k": [0.794, 0.736, 0.829], "by_temperature_w_per_m_k": {"100 K": 0.36, "150 K": 0.516, "200 K": 0.634, "250 K": 0.721, "300 K": 0.786, "400 K": 0.873, "500 K": 0.924, "600 K": 0.957}}, "dielectric_response": {"method": "Perturbation theory in r²SCAN+rVV10 by our DFT code, on a shifted 2×2×2 mesh, with the ions' part from the harmonic modes at Γ. One soft mode can dominate that part in a cell.", "known_error": "These weren't themselves checked against measurements. In 356 oxide cells both constants were a median 2% above those of a method in VASP, whose static constant erred by about 25% against measured oxides. That one was 1.6 to 1.8 times too high for five of nine films with much La or Zr, and only 0.4 to 0.6 of the four highest measured constants, those of Nb₂O₅, SrTa₂O₆, LaLuO₃ and a bismuth borate.", "electronic_dielectric_constant": 3.1, "static_dielectric_constant": 9.37, "mean_born_charges_e": {"Al": 2.85, "Hf": 4.51, "O": -1.95, "Si": 3.39}}, "run_times": ["r²SCAN+rVV10 relaxation, perturbation theory with a field and Allen–Feldman sums in our DFT code (101 atoms): 536 s on 16 vCPUs (AMD EPYC)."]}